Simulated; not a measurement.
{"formula": "CdCo3P8O24", "space_group": "C2", "property": "relaxed structure and formation energy", "method": {"name": "r²SCAN+U (U = 2.3 eV on Co)", "program": "dft", "known_error": "On oxides and halides with a U in our tests, it missed measured formation enthalpies by 0.03 eV per atom and volumes by 1% on average. Its competing phases and elements may have used any of our builds. Put on one zero, their energies agreed within 0.13 meV per atom in nine of ten, but about one magnetic run in fifty ended in another state."}, "notes": ["A learned potential took the relaxation's first steps, and DFT finished it. No distortion of lower symmetry was looked for, except any that an order of spins or orbitals brings, so the crystal may be unstable against one.", "The hull is built from a list of measured and predicted phases of these elements, in the same method. Most of those were relaxed by a learned potential and then loosely by DFT, which in a few left the potential's cell as it was.", "The energies of the metals with a U, and of O₂, F₂ and Cl₂, each have a shift that is fitted to measured formation enthalpies.", "A label such as Co1 counts that element's sites, in the structure's order.", "The formation energy is relative to hcp Cd, Co's fitted energy, black P (measured enthalpies usually start from red P or else from white P, which lies higher) and O₂'s fitted energy.", "Our list of phases has no other structure of this formula, so none was compared.", "The relaxed crystal is itself among the listed phases, one from the Materials Project.", "Its gap is called direct or indirect in the zone of the magnetic cell, which is twice as large as the crystal's primitive cell and folds its bands.", "In our tests on oxides, the gap in r²SCAN with a U missed measured ones by 0.5 eV on average, and was about as often too wide as too narrow.", "r²SCAN+U can choose the wrong magnetic order, or give one to a crystal that really has none."], "caution": "Some of these results are doubtful; see the notes after them.", "values": {"formation_energy_eV_per_atom": -2.24, "energy_above_hull_meV_per_atom": 3, "band_gap_eV": 3.73, "gap_is_direct": true, "least_direct_gap_eV": 3.73, "density_g_per_cm3": 3.46, "volume_Å3_per_atom": 12.26, "magnetic_order": "antiferromagnetic", "kind_of_order_is_decided_in_this_method": true, "net_moment_μB_per_formula_unit": 0.0, "dimensions_of_bonding": 3, "is_polar": true, "nearest_neighbours_Å": {"P–O": 1.47, "Co–O": 2.03, "Cd–O": 2.18}, "neighbours": {"Cd": "6 O (2 at 2.18, 2 at 2.28 and 2 at 2.32 Å) [CdO₆ octahedron, angles 77 to 102°]", "Co1": "6 O (2 at 2.05, 2 at 2.15 and 2 at 2.19 Å) [CoO₆ octahedron, angles 80 to 95°]", "Co2": "6 O at 2.03 to 2.13 Å [CoO₆ octahedron, angles 82 to 97°]", "P1, P2, P3 and P4": "4 O at 1.47 to 1.61 Å", "O1, O11 and O12": "1 P at 1.47 Å and 1 Co at 2.03 to 2.05 Å (P–O–Co 155 to 162°)", "O2": "1 P at 1.47 Å and 1 Cd at 2.18 Å (P–O–Cd 150°)", "O3 and O9": "1 P at 1.51 Å and 2 Co at 2.12 to 2.19 Å", "O4 and O10": "1 P at 1.50 to 1.51 Å, 1 Co at 2.10 to 2.12 Å and 1 Cd at 2.28 to 2.32 Å", "O5, O6, O7 and O8": "2 P at 1.59 to 1.61 Å (134 to 139° apart)"}, "shortest_distances_of_other_pairs_Å": {"Co–Co": 3.24, "Cd–Co": 3.33}, "lowest_mixture_of_other_formulas": [{"formula": "CoP2O6", "space_group": "C2/c", "share_of_atoms": 0.5, "formation_energy_eV_per_atom": -2.231, "structure_is_from": "the Materials Project"}, {"formula": "CdCoP4O12", "space_group": "C2/c", "share_of_atoms": 0.5, "formation_energy_eV_per_atom": -2.255, "structure_is_from": "the Materials Project"}], "energy_above_that_mixture_meV_per_atom": 3}, "structure": {"cell": {"a": 11.953, "b": 8.446, "c": 9.951, "beta": 118.51}, "sites": [["Cd", "2a", 0, 0.0029, 0], ["Co", "2b", 0, 0.8982, 0.5], ["Co", "4c", 0.2471, 0.7054, 0.7485], ["P", "4c", 0.0022, 0.218, 0.7163], ["P", "4c", 0.0134, 0.6802, 0.2322], ["P", "4c", 0.1885, 0.4447, 0.9387], ["P", "4c", 0.2001, 0.4524, 0.4553], ["O", "4c", 0.0321, 0.0732, 0.6576], ["O", "4c", 0.0493, 0.8181, 0.1718], ["O", "4c", 0.0468, 0.7065, 0.6659], ["O", "4c", 0.0546, 0.2066, 0.1772], ["O", "4c", 0.0755, 0.5652, 0.906], ["O", "4c", 0.0892, 0.3285, 0.4251], ["O", "4c", 0.129, 0.322, 0.7989], ["O", "4c", 0.1378, 0.5736, 0.3166], ["O", "4c", 0.198, 0.8684, 0.5662], ["O", "4c", 0.2119, 0.0347, 0.0813], ["O", "4c", 0.2282, 0.3684, 0.0876], ["O", "4c", 0.2365, 0.5306, 0.6022]], "relaxed_in": "r²SCAN+U (U = 2.3 eV on Co)", "before_relaxation": {"source": "a calculated one from the Materials Project", "space_group": "C2", "cell": {"a": 12.073, "b": 8.542, "c": 10.041, "beta": 118.18}, "sites": [["Cd", "2a", 0, 0, 0], ["Co", "2b", 0, 0.9055, 0.5], ["Co", "4c", 0.2469, 0.7032, 0.7468], ["P", "4c", 0.0042, 0.2181, 0.7181], ["P", "4c", 0.0111, 0.6796, 0.2307], ["P", "4c", 0.1897, 0.4446, 0.9436], ["P", "4c", 0.1967, 0.453, 0.4527], ["O", "4c", 0.0373, 0.0766, 0.658], ["O", "4c", 0.0485, 0.8175, 0.1727], ["O", "4c", 0.0507, 0.709, 0.6688], ["O", "4c", 0.0574, 0.1996, 0.1806], ["O", "4c", 0.0769, 0.5659, 0.908], ["O", "4c", 0.0849, 0.33, 0.4211], ["O", "4c", 0.1303, 0.3199, 0.8056], ["O", "4c", 0.1343, 0.5735, 0.3138], ["O", "4c", 0.2014, 0.8707, 0.5685], ["O", "4c", 0.2106, 0.0322, 0.0769], ["O", "4c", 0.2263, 0.3702, 0.0923], ["O", "4c", 0.2305, 0.5306, 0.5986]]}}, "notes_on_the_results": {"notes": ["Through its 6 O, Cd shares edges with 2 Co, and corners with 6 P. Through its 6 O, Co1 shares edges with 2 Co, and corners with 6 P. Through its 6 O, Co2 shares edges with 1 Cd and 1 Co, and corners with 6 P. Through their 4 O, P1 to P3 each share corners with 1 Cd, 2 Co and 2 P (P–O–P 134 to 139°). Through its 4 O, P4 shares corners with 3 Co and 2 P (P–O–P 134 to 139°).", "Occupations of the d shells' natural orbitals, out of 1 for each spin, with U = 2.3 eV on Co: Co1, majority 1.00 × 3, 0.99 × 2 and minority 1.00 × 2, 0.09, 0.08, 0.03; Co2, majority 1.00 × 3, 0.99 × 2 and minority 1.00, 0.99, 0.10, 0.09, 0.03.", "The electrons with a U may settle in several states, and this is the lowest that a search found in this cell."]}, "run_times": {"relaxation_and_ground_state": ["The learned potential PET-OMat, first guess at the structure, which DFT may not use (36 atoms): 10 s on 4 vCPUs (Intel Xeon).", "r²SCAN+U single point, 20 runs (spin-polarised): from 13 s (72 atoms, 15 k-points, light settings) to 3.5 min (72 atoms, 60 k-points) on 16 vCPUs, summing to 16 min.", "r²SCAN+U single point (36 atoms, 30 k-points, light settings): 33 s on 4 vCPUs (Intel Xeon).", "r²SCAN+U search for the lowest filling of the orbitals (36 atoms, 9 k-points, spin-polarised, light settings): 16 min on 4 vCPUs (Intel Xeon).", "r²SCAN+U search for the lowest filling of the orbitals (72 atoms, 4 k-points, spin-polarised, light settings): 75 s on 16 vCPUs (Intel Xeon).", "r²SCAN+U relaxation (36 atoms, 30 k-points, spin-polarised, 7 steps): 76 s on 16 vCPUs (Intel Xeon).", "r²SCAN+U single point with band energies, 2 runs (72 atoms, 60 k-points, spin-polarised): 4.1 min (bands at 22 k-points) and 7.1 min (bands at 59 k-points) on 16 vCPUs.", "Together these used 9.1 vCPU-hours."]}}